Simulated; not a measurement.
{"material": "amorphous SiO₂/largely crystalline HfO₂ with an oxide layer of 75% W and 25% Sr", "family": "dipole layers between amorphous silica and largely crystalline hafnia", "design": {"dopant": "W", "codopant": "Sr", "share": 25}, "added_cations_1e14_per_cm2": {"Sr": 1.81, "W": 5.44}, "method": "Learned potentials made this structure. NEP89 quenched the two films, and PET-MAD relaxed them, and then, with every mass set to 25 u, melted the middle of the stack at 5000 K, held it at 3200 K for 4.5 ps, cooled it to 1400 K in 9 ps and then to 100 K, and relaxed it. r²SCAN at 500 eV (PAW, Γ point, dipole correction) then relaxed it for up to 12 steps, towards 0.12 eV/Å. Atoms tagged 0 stayed where the potentials put them, and those tagged 2 moved as one body. The undoped stacks' and crystalline oxides' values were calculated beforehand in the DFT code, with the same PAW files. A threshold shift is the vacuum step of a blank, which is the same stack with a layer of HfO₂, less this stack's.", "check_against_measurements": "This method missed its check: for six elements, differences between mean shifts were 0.32 V off, where 0.25 was allowed and predicting no change gives 0.44. That supports a large change's direction, and not its size. The other quantities are unchecked. Measured with Sr alone, in other stacks: the most negative of five caps of unknown dose (Kirsch et al., Applied Physics Letters, 2008), whose shifts were 0.25 to 0.6 V in size (Sivasubramani et al., VLSI Symposium 2007). No measured shift was compared for W.", "limits": "There is no silicon channel, gate metal or fixed charge, and the layer was put at the interface by hand. The potentials have no explicit long-range electrostatics. PET-MAD's energies favour large dipoles more than r²SCAN's do, so it probably exaggerates differences between layers. The slab's free faces can set its gap. The melt's height is fixed by an assumed volume for each oxide, which the added thickness mostly repeats.", "note": "This is one small glass. Its step scatters from glass to glass by 0.6 to 1.2 V, depending on the layer, so only the mean of many is a prediction. A state's shares are as the DFT code divides it among the atoms, and another division would give other shares.", "zero_of_the_shifts": "The blank only adds HfO₂ to HfO₂, which should shift nothing, yet its vacuum step lies 0.26 ± 0.05 V from that of the stack with no layer, for an unknown cause. So the zero of these shifts is unsure by about that much, and those from the blank were mostly more negative than the measured ones.", "threshold_shift_of_all_cells_V": {"mean": -0.501, "standard_error": 0.077, "cells": 128, "mean_from_the_stack_with_no_layer": -0.236}, "r2SCAN": {"vacuum_step_hafnia_less_silica_eV": -0.158, "slab_gap_eV": 2.608, "highest_filled_state_shares": {"O": 0.95, "Si": 0.0, "Hf": 0.05, "Sr": 0.0, "W": 0.0}, "lowest_empty_state_shares": {"O": 0.41, "Si": 0.0, "Hf": 0.03, "Sr": 0.0, "W": 0.55}, "threshold_shift_V": -1.133, "largest_force_left_eV_per_angstrom": 0.104, "dopants": {"Sr": {"effective_coordination_number": 6.55, "oxygen_bond_angstrom": 2.641, "share_of_its_oxygens_on_Si": 0.0, "share_of_its_oxygens_on_Hf": 0.87}, "W": {"effective_coordination_number": 4.63, "oxygen_bond_angstrom": 1.841, "share_of_its_oxygens_on_Si": 0.08, "share_of_its_oxygens_on_Hf": 0.64}}, "Si_O_Si_bridges": 46, "oxygens_on_one_Si": 4, "O_O_bonds": 0}, "structure_from_the_learned_potentials": {"cell_angstrom": [10.5, 10.5, 31.0], "elements": "O Si O Si O O O Si Si Si Si O O O O O O O Si O O O O O O O O Si Si O O O Si Si Si Si O O O O O Si O Si Si O O Si O O O Si Si Si O O Si O O O O O O O O O O Si Si O O Si O O O Hf Hf O O O O Hf Hf O O Hf O O O Hf Hf O Hf O O O O O O Hf Hf Hf O Hf Hf O O O O O O O O O Hf Hf Hf O O O O Hf Hf O O O Hf O O Hf O Hf Hf O Hf O O O O Hf O O O O O O O O O Sr O O O W W O O O W O O W O O W O O O W O O Sr", "tags": "0001110010001000011100110010001011000011000011100001111111001111101111101221112211222212211111211122221112111111111222212222221111212121221222221111111111111111111111111111", "positions_angstrom": [[5.39, 8.342, 6.113], [2.246, 3.444, 6.196], [2.34, 6.485, 8.18], [2.391, 8.901, 11.766], [9.167, 5.18, 10.987], [6.307, 8.867, 13.139], [1.194, 2.421, 5.479], [0.856, 8.887, 6.695], [7.92, 4.413, 10.308], [4.861, 2.137, 6.811], [2.404, 6.354, 6.551], [0.125, 1.775, 7.804], [9.635, 9.35, 10.595], [1.341, 10.381, 6.257], [5.27, 7.155, 8.428], [6.27, 3.005, 6.823], [5.158, 4.375, 8.671], [3.316, 3.651, 10.377], [1.496, 1.211, 11.489], [5.297, 6.529, 12.841], [3.773, 2.955, 5.904], [7.704, 4.504, 8.707], [7.854, 6.729, 12.953], [3.501, 4.485, 12.927], [3.962, 6.274, 6.183], [1.108, 8.76, 8.292], [2.481, 8.034, 10.401], [6.443, 4.4, 7.676], [5.823, 9.786, 6.726], [7.312, 9.922, 6.137], [7.411, 0.313, 10.553], [1.628, 7.661, 5.956], [6.695, 5.643, 12.552], [6.927, 1.745, 11.138], [0.986, 2.712, 8.784], [5.941, 8.342, 9.284], [6.418, 5.698, 6.684], [5.719, 9.681, 8.355], [2.561, 10.488, 11.497], [0.924, 8.658, 12.421], [4.353, 1.982, 8.362], [0.433, 1.247, 6.3], [5.031, 0.62, 6.253], [8.786, 10.09, 6.69], [10.136, 9.594, 12.11], [5.267, 8.329, 10.76], [3.604, 8.48, 12.758], [1.553, 7.498, 9.194], [9.752, 8.802, 6.427], [9.444, 0.815, 5.838], [1.853, 4.984, 5.861], [2.56, 3.895, 11.807], [0.174, 5.17, 10.438], [5.106, 8.102, 12.346], [0.111, 0.65, 12.155], [1.986, 2.474, 12.351], [7.747, 8.237, 13.553], [5.549, 2.34, 10.553], [0.121, 3.906, 9.431], [8.699, 10.322, 8.305], [7.534, 8.317, 9.557], [6.687, 5.225, 11.001], [4.9, 3.134, 15.15], [0.334, 6.626, 9.767], [1.405, 1.69, 9.956], [2.088, 3.343, 7.795], [1.33, 4.924, 11.529], [8.326, 9.735, 9.741], [4.566, 3.107, 9.515], [8.038, 2.869, 10.791], [6.706, 1.565, 12.737], [5.295, 6.881, 6.826], [8.425, 5.013, 19.443], [7.733, 0.572, 25.517], [7.404, 9.322, 23.704], [4.639, 5.886, 21.39], [7.314, 0.198, 20.315], [2.92, 2.28, 19.799], [10.173, 0.577, 25.466], [4.876, 9.328, 23.508], [3.152, 9.159, 19.977], [2.886, 5.987, 17.449], [1.042, 4.072, 23.993], [2.482, 4.071, 25.519], [4.923, 7.577, 25.466], [8.878, 5.822, 25.093], [4.703, 6.813, 17.941], [7.732, 4.072, 25.521], [2.155, 2.322, 23.705], [9.865, 2.391, 21.37], [4.688, 9.201, 21.356], [0.871, 3.842, 21.867], [1.964, 4.119, 20.193], [6.048, 0.568, 21.893], [2.483, 0.571, 25.519], [9.508, 5.897, 16.614], [8.253, 2.254, 19.809], [0.918, 0.67, 21.797], [7.405, 2.324, 23.705], [3.627, 5.822, 25.094], [3.628, 9.321, 25.092], [6.292, 4.074, 23.994], [5.974, 7.49, 21.832], [10.137, 4.73, 18.346], [10.035, 9.611, 21.374], [2.155, 9.322, 23.704], [0.589, 7.796, 21.832], [3.398, 7.452, 21.686], [5.728, 9.708, 19.747], [3.539, 0.508, 21.569], [7.313, 6.988, 17.908], [3.54, 4.086, 21.564], [0.472, 5.934, 19.812], [9.67, 8.506, 17.474], [4.49, 2.272, 21.451], [1.041, 0.572, 23.993], [8.878, 2.323, 25.094], [10.173, 4.077, 25.463], [10.127, 2.329, 23.509], [8.386, 8.989, 20.512], [7.733, 7.572, 25.518], [1.042, 7.572, 23.991], [8.878, 9.322, 25.093], [2.482, 7.571, 25.517], [10.126, 9.331, 23.507], [10.126, 5.831, 23.507], [1.87, 7.526, 20.268], [10.334, 0.392, 17.116], [8.767, 0.691, 21.805], [4.57, 5.005, 14.466], [2.155, 5.821, 23.704], [2.122, 0.379, 20.095], [6.292, 7.572, 23.993], [9.35, 3.03, 17.347], [6.292, 0.572, 23.992], [1.591, 4.538, 17.881], [7.405, 5.821, 23.707], [10.174, 7.577, 25.463], [2.316, 0.081, 17.908], [3.628, 2.321, 25.094], [4.877, 2.328, 23.51], [4.922, 4.076, 25.465], [4.923, 0.574, 25.465], [4.876, 5.831, 23.509], [7.76, 0.551, 18.104], [3.081, 5.838, 19.754], [7.875, 2.777, 15.157], [1.793, 7.681, 17.933], [6.779, 3.814, 18.112], [4.987, 1.837, 17.601], [7.86, 8.088, 15.186], [8.946, 9.218, 13.134], [0.171, 3.218, 19.577], [5.789, 5.356, 17.681], [1.099, 9.37, 17.353], [0.727, 9.208, 19.68], [6.04, 4.067, 21.811], [8.434, 3.866, 21.585], [9.309, 1.453, 18.183], [1.403, 9.144, 15.701], [6.058, 0.826, 15.45], [6.42, 2.23, 14.473], [4.291, 4.332, 17.555], [5.92, 5.37, 19.772], [8.544, 7.375, 16.739], [10.252, 0.857, 19.668], [3.206, 5.926, 15.525], [5.804, 2.383, 19.917], [7.126, 3.841, 20.197], [6.424, 4.377, 13.475], [6.136, 5.598, 15.926], [8.977, 6.376, 21.409]]}, "structure_after_r2SCAN": {"cell_angstrom": [10.5, 10.5, 31.0], "elements": "O Si O Si O O O Si Si Si Si O O O O O O O Si O O O O O O O O Si Si O O O Si Si Si Si O O O O O Si O Si Si O O Si O O O Si Si Si O O Si O O O O O O O O O O Si Si O O Si O O O Hf Hf O O O O Hf Hf O O Hf O O O Hf Hf O Hf O O O O O O Hf Hf Hf O Hf Hf O O O O O O O O O Hf Hf Hf O O O O Hf Hf O O O Hf O O Hf O Hf Hf O Hf O O O O Hf O O O O O O O O O Sr O O O W W O O O W O O W O O W O O O W O O Sr", "tags": "0001110010001000011100110010001011000011000011100001111111001111101111101221112211222212211111211122221112111111111222212222221111212121221222221111111111111111111111111111", "positions_angstrom": [[5.39, 8.342, 6.113], [2.246, 3.444, 6.196], [2.34, 6.485, 8.18], [2.388, 8.918, 11.759], [9.192, 5.178, 11.001], [6.286, 8.942, 13.108], [1.194, 2.421, 5.479], [0.856, 8.887, 6.695], [7.936, 4.429, 10.314], [4.861, 2.137, 6.811], [2.404, 6.354, 6.551], [0.125, 1.775, 7.804], [9.674, 9.38, 10.561], [1.341, 10.381, 6.257], [5.27, 7.155, 8.428], [6.27, 3.005, 6.823], [5.158, 4.375, 8.671], [3.378, 3.679, 10.425], [1.541, 1.241, 11.49], [5.312, 6.579, 12.828], [3.773, 2.955, 5.904], [7.704, 4.504, 8.707], [7.856, 6.83, 12.928], [3.526, 4.522, 13.011], [3.962, 6.274, 6.183], [1.108, 8.76, 8.292], [2.474, 8.039, 10.4], [6.443, 4.4, 7.676], [5.823, 9.786, 6.726], [7.312, 9.922, 6.137], [7.437, 0.328, 10.581], [1.628, 7.661, 5.956], [6.72, 5.708, 12.561], [6.951, 1.766, 11.157], [0.986, 2.712, 8.784], [5.941, 8.342, 9.284], [6.418, 5.698, 6.684], [5.719, 9.681, 8.355], [2.579, 10.498, 11.473], [0.92, 8.697, 12.417], [4.353, 1.982, 8.362], [0.433, 1.247, 6.3], [5.031, 0.62, 6.253], [8.786, 10.09, 6.69], [10.151, 9.65, 12.08], [5.249, 8.355, 10.745], [3.597, 8.501, 12.75], [1.553, 7.498, 9.194], [9.752, 8.802, 6.427], [9.444, 0.815, 5.838], [1.853, 4.984, 5.861], [2.622, 3.924, 11.862], [0.2, 5.161, 10.453], [5.102, 8.146, 12.334], [0.141, 0.698, 12.129], [2.058, 2.481, 12.363], [7.739, 8.344, 13.521], [5.582, 2.33, 10.527], [0.121, 3.906, 9.431], [8.699, 10.322, 8.305], [7.533, 8.333, 9.573], [6.714, 5.252, 11.016], [5.037, 3.338, 15.286], [0.346, 6.616, 9.774], [1.452, 1.721, 9.954], [2.088, 3.343, 7.795], [1.364, 4.915, 11.536], [8.335, 9.75, 9.75], [4.581, 3.105, 9.523], [8.059, 2.884, 10.783], [6.716, 1.655, 12.752], [5.295, 6.881, 6.826], [8.445, 5.434, 19.475], [7.697, 1.027, 25.564], [7.369, 9.777, 23.75], [4.639, 6.345, 21.418], [7.297, 0.652, 20.375], [2.928, 2.732, 19.863], [10.138, 1.032, 25.513], [4.84, 9.783, 23.554], [3.132, 9.614, 20.038], [2.917, 6.401, 17.466], [1.007, 4.527, 24.039], [2.446, 4.526, 25.565], [4.888, 8.032, 25.512], [8.843, 6.277, 25.139], [4.743, 7.216, 17.889], [7.697, 4.527, 25.568], [2.12, 2.777, 23.751], [9.869, 2.825, 21.42], [4.668, 9.658, 21.403], [0.859, 4.288, 21.908], [1.978, 4.572, 20.25], [6.025, 1.014, 21.939], [2.447, 1.026, 25.565], [9.555, 6.239, 16.626], [8.277, 2.699, 19.853], [0.896, 1.117, 21.834], [7.369, 2.778, 23.752], [3.592, 6.276, 25.14], [3.592, 9.776, 25.139], [6.257, 4.528, 24.04], [5.951, 7.944, 21.862], [10.163, 5.12, 18.391], [10.022, 10.053, 21.41], [2.119, 9.777, 23.751], [0.574, 8.249, 21.854], [3.372, 7.883, 21.717], [5.703, 10.183, 19.789], [3.518, 0.967, 21.623], [7.358, 7.348, 17.907], [3.53, 4.554, 21.618], [0.478, 6.367, 19.842], [9.721, 8.877, 17.419], [4.474, 2.73, 21.501], [1.006, 1.027, 24.04], [8.843, 2.778, 25.141], [10.138, 4.532, 25.509], [10.092, 2.784, 23.555], [8.373, 9.436, 20.553], [7.698, 8.027, 25.564], [1.007, 8.027, 24.037], [8.842, 9.777, 25.14], [2.447, 8.026, 25.563], [10.091, 9.786, 23.553], [10.091, 6.286, 23.554], [1.861, 7.966, 20.292], [10.327, 0.79, 17.162], [8.754, 1.133, 21.852], [4.596, 5.159, 14.553], [2.119, 6.276, 23.75], [2.12, 0.841, 20.151], [6.257, 8.027, 24.039], [9.382, 3.429, 17.368], [6.256, 1.026, 24.038], [1.612, 4.979, 17.92], [7.37, 6.276, 23.753], [10.138, 8.032, 25.51], [2.338, 0.529, 17.972], [3.592, 2.776, 25.141], [4.842, 2.783, 23.556], [4.887, 4.531, 25.512], [4.888, 1.029, 25.511], [4.841, 6.286, 23.555], [7.72, 1.018, 18.142], [3.104, 6.29, 19.758], [8.024, 2.838, 15.101], [1.848, 8.118, 17.945], [6.824, 4.218, 18.131], [5.083, 2.158, 17.658], [7.877, 8.274, 15.141], [8.925, 9.322, 13.065], [0.195, 3.65, 19.629], [5.809, 5.728, 17.69], [1.136, 9.812, 17.407], [0.718, 9.648, 19.679], [6.026, 4.52, 21.842], [8.418, 4.304, 21.643], [9.302, 1.866, 18.218], [1.489, 9.63, 15.756], [6.114, 1.008, 15.464], [6.504, 2.394, 14.486], [4.314, 4.707, 17.615], [5.935, 5.788, 19.787], [8.594, 7.712, 16.74], [10.245, 1.295, 19.708], [3.256, 6.175, 15.534], [5.824, 2.818, 19.972], [7.147, 4.28, 20.246], [6.473, 4.466, 13.517], [6.138, 5.894, 15.907], [8.973, 6.826, 21.445]]}, "run_times": ["melt and quench of 2 cells with the learned potential PET-MAD, 64 runs (172 atoms): 2,326 to 5,954 s each on 4 vCPUs (AMD EPYC, Intel Xeon).", "r²SCAN relaxation, 128 runs (172 atoms): 147 to 1,812 s each on 16 vCPUs (AMD EPYC, Intel Xeon).", "HSE06 single point, 4 runs (172 atoms): 486 to 867 s each on 16 vCPUs (AMD EPYC, Intel Xeon)."]}